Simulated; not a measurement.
{"reaction": "BEt → B + Et", "what": "Loss of Et from ethylboron as a radical, in the gas", "ligands": {"Et": "ethyl"}, "about": "Each species is calculated as one uncharged molecule in vacuum, in its lowest form found, whatever its form in a real solid, liquid or vapour. Molecules are chosen to fill series, and some have never been made.", "series": ["Loss of Et from MEt as a radical, in the gas", "Loss of X from BX as a radical, in the gas", "Loss of Et from BEtₙ as a radical, in the gas"], "method": {"program": "The DFT code, in Gaussian basis sets, with all electrons and scalar relativity (X2C).", "structures": "Shapes, conformers and spins were searched with the learned potential OrbMol-v2. The lowest few of each spin were then relaxed in PBE0-D3(BJ), which also gave the harmonic vibrations. That used x2c-TZVPPall on C and H, and the energies' basis on other atoms.", "energies": "Single points on those structures, each with a search for lower electronic states, in x2c-TZVPPall (quadruple zeta from K on) with added diffuse functions, and with no counterpoise correction. Open shells are unrestricted, and so is a singlet where that lowers it. Each species has the spin that is lowest in ωB97M-V, which is the main method. ωB97M(2) is a double hybrid.", "CCSD(T)": "On restricted Hartree–Fock orbitals, in x2c-TZVPPall, plus MP2's change on going to x2c-QZVPPall with added diffuse functions. Hf to Hg instead have cc-pwCVTZ-PP and cc-pwCVQZ-PP, with core potentials. The valence is correlated, with any shells just under it, and the rest is frozen. It isn't extrapolated to a complete basis.", "thermal_terms": "An ideal gas at 1 bar, of rigid rotors with PBE0-D3(BJ)'s unscaled harmonic vibrations. The entropy of modes under about 100 cm⁻¹ is damped by Grimme's formula. Only one conformer counts, so entropies and free energies of floppy molecules are rough. All the methods share these terms, and the spin–orbit shift.", "charges_and_bond_orders": "Intrinsic charges and spin populations come from the DFT code's own form of intrinsic atomic orbitals, and bond orders are Wiberg–Mayer indices in similar orbitals.", "spin_orbit_coupling": "Only degenerate radicals' first-order lowering is counted, from their PBE0 orbitals, or for a free atom from the DFT code's built-in PBE atom."}, "check_against_measurements": "This reaction counts as unchecked, as the check had too few cases like it. On 36 measured main-group bond enthalpies (nearly all to H, halogens or alkyls, and none of them to Ga or In), ωB97M-V is off by a mean of 10 kJ/mol (3.1%), and passes the marks that were set beforehand.", "check_of_the_search": "Of 139 random reactions that were searched again, with 2.5 times the effort and other random starts, 0 of 263 species and 2 of 32 saddles came out over 4 kJ/mol lower. The largest fall in a barrier was 41 kJ/mol (13%). The reaction enthalpies moved by a mean of 0.1 kJ/mol (0.04%). That leaves out 1 whose repeat hadn't ended.", "products_less_reactants": {"enthalpy_at_298_K_kJ_per_mol": {"ωB97M-V": 376.2, "PBE0-D3(BJ)": 362.1, "r²SCAN-D4": 344.6, "ωB97M(2)": 372.0, "CCSD(T)": 357.8}, "agreement": "The 5 values agree on its sign. They span 32 kJ/mol, or 8% of ωB97M-V's.", "its_parts_kJ_per_mol": {"ωB97M-V electronic energy": 384.5, "spin–orbit shift": -0.1, "PBE0-D3(BJ) zero-point energy": -13.2, "heating to 298 K": 5.0}, "PBE0-D3(BJ)_entropy_at_298_K_J_per_mol_K": 138, "ωB97M-V_Gibbs_energy_at_1_bar_kJ_per_mol": {"298 K": 335, "500 K": 307, "700 K": 279}, "D3(BJ)_dispersion's_part_of_PBE0's_value_kJ_per_mol": 4.3}, "the_broken_bond_in_PBE0-D3(BJ)": {"ligand": "Et", "distances_Å": {"B–C": 1.533}, "bond_order": 1.13, "relaxed_force_constant_N_per_m": 372, "ligand's_intrinsic_charge_e": -0.11, "ligand's_Bader_charge_e": -0.73, "electronic_energy_to_part_the_unrelaxed_fragments_kJ_per_mol": 402, "their_relaxation_afterwards_kJ_per_mol": {"the rest": 0, "the ligand": -32}}, "ceilings_on_the_rate": {"method": "A rough ceiling, as no path was searched: the equilibrium constant, times the rate at which the two products would rejoin if every collision of hard spheres 5 Å across did so, and at most kT/h. A barrier to rejoining, a change of spin or the need to line up makes the real rate lower, perhaps by powers of ten. It's the forward rate alone, in the high-pressure limit, so a small molecule at a reactor's pressure can be far slower, and a surface far faster. The rates aren't checked against measurements, and an error of 10 kJ/mol changes one 8-fold at 300 °C. The methods share their entropies, whose error can be tenfold too, and isn't in the spread.", "200 °C": {"log10_of_the_rate_per_s": {"ωB97M-V": -24.2, "PBE0-D3(BJ)": -22.6, "r²SCAN-D4": -20.7, "ωB97M(2)": -23.7, "CCSD(T)": -22.2}, "spread_across_methods_in_powers_of_ten": 3.5, "in_ωB97M-V": {"set_by": "the products' parting", "ΔH_kJ_per_mol": 378, "log10_of_the_prefactor_of_exp(−ΔH/RT)_per_s": 17.5}}, "300 °C": {"log10_of_the_rate_per_s": {"ωB97M-V": -17.0, "PBE0-D3(BJ)": -15.7, "r²SCAN-D4": -14.1, "ωB97M(2)": -16.6, "CCSD(T)": -15.3}, "spread_across_methods_in_powers_of_ten": 2.9, "in_ωB97M-V": {"set_by": "the products' parting", "ΔH_kJ_per_mol": 378, "log10_of_the_prefactor_of_exp(−ΔH/RT)_per_s": 17.5}}, "400 °C": {"log10_of_the_rate_per_s": {"ωB97M-V": -11.9, "PBE0-D3(BJ)": -10.8, "r²SCAN-D4": -9.4, "ωB97M(2)": -11.6, "CCSD(T)": -10.5}, "spread_across_methods_in_powers_of_ten": 2.5, "in_ωB97M-V": {"set_by": "the products' parting", "ΔH_kJ_per_mol": 378, "log10_of_the_prefactor_of_exp(−ΔH/RT)_per_s": 17.5}}}, "species": [{"species": "BEt", "name": "ethylboron", "formula": "C2H5B", "spin": "singlet", "spins_tried": ["singlet", "triplet"], "starts_relaxed": {"by the learned potential": 22, "by DFT, until clearly higher": 6}, "in_PBE0-D3(BJ)": {"bonds_to_the_centre": [{"ligand": "Et", "count": 1, "distances_Å": {"B–C": 1.533}, "bond_order": 1.13, "relaxed_force_constant_N_per_m": 372, "ligand's_intrinsic_charge_e": -0.11}], "centre's_charge_e": {"intrinsic": 0.1, "Bader": 0.73}, "dipole_moment_D": 3.06, "highest_filled_level_eV": -6.04, "orbital_gap_eV": 4.55, "zero_point_energy_kJ_per_mol": 169.0, "entropy_at_298_K_J_per_mol_K": 271, "strongest_harmonic_infrared_bands_[cm⁻¹,km/mol]": [[930, 32], [1024, 33], [1296, 78], [1384, 24], [3138, 25]], "atoms_Å": "B 0.000 0.000 0.000; C 2.017 -1.061 1.209; C 1.512 0.028 0.254; H 1.548 -0.975 2.189; H 3.096 -0.986 1.346; H 1.797 -2.057 0.823; H 1.990 -0.045 -0.735; H 1.740 1.037 0.631"}}, {"species": "B", "name": "boron atom", "formula": "B", "spin": "doublet", "⟨S²⟩_in_ωB97M-V": 0.751, "spins_tried": ["doublet", "quartet"], "in_PBE0-D3(BJ)": {"centre's_intrinsic_spin_population": 1.0, "dipole_moment_D": 0.0, "highest_filled_level_eV": -5.36, "orbital_gap_eV": 2.91, "zero_point_energy_kJ_per_mol": 0.0, "entropy_at_298_K_J_per_mol_K": 153, "atoms_Å": "B 0.000 0.000 0.000"}}, {"species": "Et", "name": "ethyl radical", "formula": "C2H5", "smiles": "[CH2]C", "spin": "doublet", "⟨S²⟩_in_ωB97M-V": 0.753}], "run_times": ["search over shapes, conformers and spins, with the learned potential OrbMol-v2, 2 runs (7 to 8 atoms): 14 to 18 s each on 4 vCPUs (AMD EPYC, Intel Xeon).", "PBE0-D3(BJ) relaxations and vibrations, in the DFT code, 3 runs (1 to 8 atoms): 5 to 77 s each on 4 vCPUs (AMD EPYC).", "single points in four functionals, with PBE0's charges and bond orders, in the DFT code, 3 runs (1 to 8 atoms): 4 to 72 s each on 4 vCPUs (AMD EPYC).", "CCSD(T) in a triple-zeta basis, and MP2 in a quadruple-zeta one, in the DFT code (8 atoms): 17 s on 8 vCPUs (AMD EPYC).", "CCSD(T) in a triple-zeta basis, and MP2 in a quadruple-zeta one, in the DFT code, 2 runs (1 to 7 atoms): 6 to 9 s each on 4 vCPUs (AMD EPYC).", "PBE0-D3(BJ) single points of the two unrelaxed fragments, in the DFT code (1 atoms): 5 s on 4 vCPUs (AMD EPYC)."]}